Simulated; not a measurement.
{"title": "On bare β-Ga₂O₃(010), one Ga atom takes 1 hfac", "sort": "removal by an acid", "process": "A model of a step in thermal atomic layer etching. Materials and reagents are varied systematically, so this pair needn't be a known or workable etch.", "surface": "bare β-Ga₂O₃(010). The reacting atom is one of the top Ga atoms, chosen for its low coordination. It starts with 3 O as neighbours.", "notation": "Each energy is that of its equation's right side less the left, so it's negative where energy is released. What isn't in square brackets is a gas. hfac is hexafluoroacetylacetonate.", "series": [{"series": "On oxides, a metal atom takes 1 hfac", "what_changes": "the surface", "here": "bare β-Ga₂O₃(010)"}, {"series": "On bare β-Ga₂O₃(010), one Ga atom takes 1 of an anionic ligand", "what_changes": "the ligand", "here": "hfac"}, {"series": "On bare β-Ga₂O₃(010), one Ga atom takes one hfac after another", "what_changes": "their number", "here": 1}], "method": {"slab": "The slab was cut from the bulk crystal, with 6 planes, of which the lowest 2 are held. Its back is bare and relaxed. For this record DFT relaxed all but the 40 held atoms of the slab's 120 (Ga₄₈O₇₂), in a periodic cell of 11.59 by 12.21 Å at 104° (1.37 nm²) that is 27.5 Å high.", "dft": "Plane-wave PAW DFT in our DFT code, with a cutoff of 570 eV (around which the plane waves fade out), the Γ point alone, Gaussian smearing of 0.02 eV and a dipole correction. Each gas is one molecule in a box, at the same cutoff. Structures were converged on r²SCAN+rVV10's own forces, to 0.03 eV/Å unless a doubt says otherwise, by our optimiser, in which a learned potential only chooses the next point. Each energy is then a single point with a search for lower electronic states, magnetic ones included. The values in HSE06-D3(BJ), rev-vdW-DF2, RPBE and ωB97M-V are such single points on r²SCAN+rVV10's structures, and not those methods' own minima or saddles. RPBE has no dispersion term, so can put a state that dispersion binds, as it does a large adsorbed molecule, far too high.", "search": "Each changed surface was searched with the potential PET-MAD-S 1.6, learned from r²SCAN without spin, with D3(BJ) added, in 432 relaxations from random starts, short hot dynamics, ligands placed anew, hops of anions and hops of protons. Only forms in which every ligand is whole and bonded to the reacting atom, and no other metal atom has moved by over 1.6 Å, were counted. Those counts include a deeper search, from new starts and with more moves of anions, for the surface with 1 hfac on its Ga atom and 1 H on its O atoms. Molecules' shapes and spins were searched with the learned potential OrbMol-v2. DFT relaxed the lowest one or few of each, and its own lowest is given. A lower form may exist."}, "known_errors": ["This sort missed our check against whether acetylacetone etches oxide powders continuously, a little or not at all, which tests only an order. Over 9 cases, the energy of an atom's whole removal from one flat face in r²SCAN+rVV10 put 7 of 20 like pairs (35%) in the measured order, where the mark was 75% and chance gives 50%. So these energies alone don't tell which oxides an acid etches. No other acid was tested. Split afterwards, 4 of 6 pairs of one valence were right, but only 3 of the other 14. The likely reason is that these energies lack the entropy of the gas that is used up, and so favour a metal that takes more ligands.", "A search with twice the effort and another seed led DFT to a form of one of the changed surfaces over 0.1 eV lower in 11 of 46 repeated cases (by up to 1.33 eV). Those repeats were made without any deeper search. On halides, slabs with 1.5 to 2.1 times the atoms changed 12 cases' energies by 0.076 eV on average (2.1% of their mean size), and by at most 0.22. VASP, on the same structures and where it found the same total moments, changed 26 cases' energies by 0.035 eV on average (1.3% of their mean size), and by at most 0.18. A finer k-mesh changed 24 cases' energies by 0.007 eV on average (0.2% of their mean size), and by at most 0.08.", "With two or more ligands on the atom, one search alone can miss a far lower form. ", "Molecules and crystals passed our check of the changes between like cases, against measured or tabulated enthalpies, which include the vibrations that these energies lack. r²SCAN+rVV10's mean errors, with their shares of the enthalpies' mean size, were 0.17 eV (5%) for 19 sublimations of halides, 0.10 eV (9%) for 13 gaseous dimers and adducts, 0.31 eV (33%) for 9 gas reactions that each exchange two to four F for Cl (half of it from InF₃ alone) and 0.33 eV (35%) for 4 reactions that form gaseous acetylacetonates. In the first two groups its values mostly lie above the enthalpies. On r²SCAN+rVV10's structures the four shares were 4, 8, 50 and 52% in HSE06-D3(BJ); 11, 10, 39 and 46% in rev-vdW-DF2; 43, 42, 41 and 53% in RPBE; 4, 5, 35 and 24% in ωB97M-V.", "Energies are electronic ones, extrapolated to no smearing, with no zero-point, thermal or entropy terms and no spin–orbit coupling. They hold for this slab and coverage, and the slab's size wasn't varied for this case.", "These are differences between minima. No barrier was calculated, nor any decomposition of the ligands, and each gas is the one written molecule, though some would condense or form larger ones."], "values": [{"quantity": "energy to take up the last ligand from its acid", "definition": "[the starting surface] + Hhfac → [the surface with 1 hfac on its Ga atom and 1 H on its O atoms]", "eV": {"r²SCAN+rVV10": -3.53, "HSE06-D3(BJ)": -3.41, "rev-vdW-DF2": -2.89, "RPBE": -1.81, "ωB97M-V": -3.53}, "agreement": "The 4 methods with dispersion agree on the sign, and span 0.64 eV, or 18% of r²SCAN+rVV10's value. RPBE, without dispersion, has the same sign as r²SCAN+rVV10."}], "notes": ["In the search for the surface with 1 hfac on its Ga atom and 1 H on its O atoms, the learned potential met a form 0.36 eV below its own lowest, in which a ligand broke up or bonded to another atom than a metal's, and which DFT didn't calculate. That form was passed over, so the state may be metastable.", "With 1 hfac, 1 of the surface's own O has changed site. That state's energy includes this, on which the methods can differ much."], "states": {"about": "All of these are r²SCAN+rVV10's, unless a key names another method. An atom's number is its place in the cell, and a bonded neighbour is any atom within about 1.3 times the sum of the covalent radii. A slab's gap and edges are those of the whole thin slab at its k-points, surface states and underside included, so they aren't the material's own. The dipole is the whole cell's, and is positive where its positive end is on top. Numbers differ from state to state. Positions are those of the reacting atom, its ligands and their bonded neighbours, or of the atoms around a vacancy, with the vacuum along +z.", "each": [{"state": "the starting surface", "formula": "Ga₄₈O₇₂", "bonded_neighbours_Å": {"Ga104": "O111 1.73, O116 1.79, O98 1.83"}, "bonds_that_tie_it_to_the_surface_Å": {"Ga104": [1.73, 1.79, 1.83]}, "bader_charges_e": {"Ga104": 1.85}, "gap_eV": {"r²SCAN+rVV10": 1.92, "HSE06-D3(BJ)": 3.11}, "band_edges_from_the_vacuum_eV": {"r²SCAN+rVV10": {"highest_filled": -6.41, "lowest_empty": -4.48}, "HSE06-D3(BJ)": {"highest_filled": -7.19, "lowest_empty": -4.08}}, "dipole_e_Å": 0.0}, {"state": "the surface with 1 hfac on its Ga atom and 1 H on its O atoms", "formula": "Ga₄₈C₅H₂O₇₄F₆", "other_starts_relaxed_by_dft_lie_higher_by_eV": [0.01, 0.06, 0.23, 0.23, 0.36, 0.37], "bonded_neighbours_Å": {"Ga104": "O116 1.79, O98 1.80, O134 1.99, O122 2.00, O100 2.17", "H121": "O111 0.97"}, "bonds_that_tie_it_to_the_surface_Å": {"Ga104": [1.79, 1.8, 2.17]}, "ligands'_bonds_to_metal_atoms_Å": ["hfac: O122–Ga102 2.07, O122–Ga104 2.00, O134–Ga104 1.99"], "rise_from_its_starting_place_Å": 0.12, "bader_charges_e": {"Ga104": 1.99, "O122": -1.25, "O134": -1.2, "sum over the ligands": -0.7}, "gap_eV": {"r²SCAN+rVV10": 1.27, "HSE06-D3(BJ)": 2.41}, "band_edges_from_the_vacuum_eV": {"r²SCAN+rVV10": {"highest_filled": -5.75, "lowest_empty": -4.49}, "HSE06-D3(BJ)": {"highest_filled": -6.55, "lowest_empty": -4.14}}, "dipole_e_Å": 0.51}, {"state": "Hhfac", "formula": "C₅H₂O₂F₆", "bonded_neighbours_Å": {"H1": "O14 1.01"}, "bader_charges_e": {"H1": 0.65, "O14": -1.16}}]}, "run_times": ["r²SCAN+rVV10 relaxation in our DFT code, with the learned potential PET-MAD choosing the steps, 8 runs (120 to 135 atoms): 56 to 155 s each on 16 vCPUs (AMD EPYC).", "r²SCAN+rVV10 single point in our DFT code, with a search for lower electronic states, 8 runs (120 to 135 atoms): 66 to 94 s each on 16 vCPUs (AMD EPYC).", "search for low forms with the learned potential PET-MAD and D3(BJ), 4 runs (122 to 135 atoms): 1,540 to 3,281 s each on 16 vCPUs (AMD EPYC).", "search for low forms with the learned potential PET-MAD and D3(BJ) (120 atoms): 2,287 s on 32 vCPUs (AMD EPYC).", "rev-vdW-DF2 single point in our DFT code, with a search for lower electronic states, 2 runs (120 to 135 atoms): 42 to 112 s each on 16 vCPUs (AMD EPYC, Intel Xeon 6975P-C).", "RPBE single point in our DFT code, with a search for lower electronic states, 2 runs (120 to 135 atoms): 30 to 71 s each on 16 vCPUs (AMD EPYC, AMD EPYC 9755).", "HSE06-D3(BJ) single point in our DFT code, with a search for lower electronic states (120 atoms): 12 s on one H200.", "ωB97M-V single point in our DFT code, with a search for lower electronic states (120 atoms): 27 s on one H200.", "HSE06-D3(BJ) single point in our DFT code, with a search for lower electronic states (135 atoms): 21 s on one H100.", "ωB97M-V single point in our DFT code, with a search for lower electronic states (135 atoms): 48 s on one H100.", "search for a molecule's low forms with the learned potential OrbMol-v2 (15 atoms): 82 s on 8 vCPUs (AMD EPYC).", "r²SCAN+rVV10 relaxation of a molecule in our DFT code, with the learned potential OrbMol-v2 choosing the steps (15 atoms): 27 s on 16 vCPUs (AMD EPYC).", "r²SCAN+rVV10 single point of a molecule in our DFT code, with a search for lower electronic states (15 atoms): 29 s on 16 vCPUs (AMD EPYC).", "rev-vdW-DF2 single point of a molecule in our DFT code, with a search for lower electronic states (15 atoms): 20 s on 16 vCPUs (AMD EPYC).", "RPBE single point of a molecule in our DFT code, with a search for lower electronic states (15 atoms): 13 s on 16 vCPUs (AMD EPYC).", "HSE06-D3(BJ) single point of a molecule in our DFT code, with a search for lower electronic states (15 atoms): 19 s on one H200.", "ωB97M-V single point of a molecule in our DFT code, with a search for lower electronic states (15 atoms): 22 s on one H200."]}